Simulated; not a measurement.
{"formula": "Ge0.875Pb0.125Se", "space_group": "Pnma", "property": "random alloy", "of": {"alloy": "Ge1-xPbxSe", "x": 0.125}, "method": {"name": "r²SCAN+rVV10 on a special quasirandom cell of 96 atoms, at 0 K and without the entropy of mixing; the gap is HSE06's without spin–orbit coupling, self-consistent on one k-point, plus what a dense mesh adds in the end members, and with degenerate band edges averaged", "program": "The DFT code, and icet 4.0 for the arrangement", "known_error": "In our tests on 150 semiconductors to which it gave 1 to 4 eV, HSE06 missed the measured gap by 0.3 eV on average, and was up to about 1 eV too narrow in ionic ones."}, "notes": ["A point with no name holds a band edge of an end member, and in the alloy may lie on a valley's slope.", "The distances are means over each shared site's 3 nearest atoms.", "The formation energy is relative to diamond Ge, fcc Pb and trigonal Se.", "Coordinates of k are in the reciprocal axes of the conventional cell."], "caution": "Some of these results are doubtful; see the notes after them.", "structure": {"cell": {"a": 11.14, "b": 3.859, "c": 4.548}, "sites": [[{"Ge": 0.875, "Pb": 0.125}, "4c", 0.1245, 0.25, 0.1197], ["Se", "4c", 0.3519, 0.25, 0.9986]], "relaxed_in": "r²SCAN+rVV10", "starting_structure": "one between the relaxed GeSe and PbSe, both begun in the structure of GeSe, which is a measured one from the Crystallography Open Database"}, "values": {"band_gap_eV": 1.44, "band_gap_with_spin_orbit_eV": 1.35, "gap_type": null, "valence_top_at": "near k = (0, 0, 0.32)", "conduction_bottom_at": "Γ", "least_direct_gap_eV": 1.47, "gaps_to_the_conduction_edge_at_other_points_eV": {"near k = (0, 0.38, 0)": 1.49, "near k = (0, 0.31, 0.23)": 1.58, "zone-boundary point k = (0, 0.5, 0)": 1.72}, "bowing_at_this_x_eV": null, "end_members_gaps_in_this_structure_eV": {"GeSe": 1.36}, "mixing_energy_meV_per_atom": 8.8, "interaction_parameter_eV_per_shared_site": 0.161, "formation_energy_eV_per_atom": -0.261, "density_g_per_cm3": 5.72, "volume_Å3_per_atom": 24.44, "volume_above_vegards_law_percent": 0.6, "mean_nearest_neighbour_distances_Å": {"Ge–Se": 2.56, "Pb–Se": 2.87}}, "ground_state": {"method": "r²SCAN+rVV10", "program": "dft", "energy_above_hull_meV_per_atom": 35}, "notes_on_the_results": {"notes": ["The direct and indirect gaps are too close to tell which is the smaller.", "The gap with spin–orbit coupling is HSE06's, less the 0.09 eV that the coupling takes from r²SCAN+rVV10's gap in this cell.", "The bowing has no value, since the end members' structures differ too much. Taken as they stand, the gaps would give 2.32 eV.", "That figure is of the gap from near k = (0, 0, 0.32) to Γ, which is 1.42 eV in GeSe and 3.64 in PbSe.", "In the form that it relaxes to, PbSe has a gap of 0.73 eV.", "PbSe relaxes far from this structure, into space group Fm-3m, and the mixing energy and Vegard's law are taken from that form.", "Among measured and predicted phases the hull is of GeSe (R-3m), Pb2Ge2Se5 (P2_1/c) and Ge, and lies 26 meV per atom below those end members.", "The structure is the supercell's average, in GeSe's symmetry, and the atoms lie up to 0.35 Å from its sites. A learned potential took the relaxation's first steps, and DFT finished it.", "The GeSe on the hull lies 29 meV per atom below a measured form, which is in space group Pnma (COD 1528768)."]}, "run_times": {"this_property": ["r²SCAN+rVV10 single point (8 atoms, 50 k-points, spin-polarised): 8 s on 4 vCPUs (AMD EPYC 9R45).", "r²SCAN+rVV10 relaxation, 2 runs (8 atoms, 9 steps): 18 s (50 k-points) and 29 s (210 k-points) on 4 vCPUs.", "r²SCAN+rVV10 single point with band energies, 2 runs (8 atoms, 60 k-points): 6 s (bands at 11 k-points) and 15 s (bands at 84 k-points) on 4 vCPUs (Intel Xeon).", "The learned potential PET-MAD, first guess at the structure, which DFT may not use (8 atoms): 17 s on 4 vCPUs (Intel Xeon).", "r²SCAN+rVV10 single point, 5 runs: from 6 s (2 atoms, 9×9×9 k-mesh) to 30 s (8 atoms, 96 k-points) on 4 vCPUs, summing to 1.7 min.", "r²SCAN+rVV10 relaxation, 3 runs (8 atoms): from 13 s (36 k-points, 3 steps) to 31 s (24 k-points, 10 steps) on 4 vCPUs (Intel Xeon), summing to 73 s.", "r²SCAN+rVV10 relaxation, 2 runs: 30 s (8 atoms, 196 k-points, 4 steps) and 6.2 min (96 atoms, 2×2×2 k-mesh, 7 steps) on 16 vCPUs (Intel Xeon).", "r²SCAN+rVV10 single point with band energies, 4 runs: from 7 s (2 atoms, 7×7×7 k-mesh, bands at 5 k-points) to 14 s (8 atoms, 12 k-points, bands at 5 k-points) on 4 vCPUs (Intel Xeon), summing to 43 s.", "r²SCAN+rVV10 single point with band energies (96 atoms, 1 k-point, bands at 6 k-points): 51 s on 16 vCPUs (AMD EPYC).", "The learned potential PET-MAD, relaxations of the shaken end members, with the choice of their supercell (96 atoms): 28 s on 4 vCPUs (Intel Xeon).", "HSE06 single point with band energies, 4 runs (8 atoms, bands at 5 k-points): from 32 s to 52 s (both of those: 12 k-points) on 16 vCPUs (Intel Xeon), summing to 2.8 min.", "icet and the learned potential PET-MAD, search for a special quasirandom structure, and its relaxation to start DFT from (96 atoms): 84 s on 4 vCPUs (AMD EPYC).", "r²SCAN+rVV10+SOC single point with band energies, 2 runs (8 atoms, 12 k-points, bands at 5 k-points): 28 to 34 s each on 4 vCPUs (Intel Xeon).", "r²SCAN+rVV10+SOC single point with band energies (96 atoms, 1 k-point, bands at 2 k-points): 2.2 min on 16 vCPUs (AMD EPYC).", "HSE06 single point with unfolded bands (96 atoms, 1 k-point, bands at 5 k-points): 87 min on 32 vCPUs (Intel Xeon).", "Together these used 50 vCPU-hours.", "Its runs, timed or not, include those on its pure end members."]}}